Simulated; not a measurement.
{"formula": "YV6Sn2Ge4", "space_group": "P6/mmm", "property": "Bader charges", "method": {"name": "r²SCAN, with Bader's analysis of the density", "program": "our DFT code", "known_error": "In our tests on over 100 crystals, our DFT code's and VASP's mean charges of an element differed by 0.01 e in the median, and by about 0.3 e at most, in perchlorates, where our DFT code's match a calculation with all the electrons."}, "notes": ["Sites are numbered by element in the order of the structure's list, and are given only where an element's atoms differ by 0.05 e or more.", "A Bader charge is not an oxidation state: in a salt it's usually smaller, and in an alloy it also counts how the atoms share the space.", "Our own script averages the atoms' charges, and gives any maximum of the density on a bond between two like atoms of a non-metal or metalloid to those atoms.", "Electrons between the atoms, as in an electride, count as an atom's unless the density has a maximum there.", "The values leave out spin–orbit coupling.", "The remaining notes are on the crystal's structure and ground state.", "r²SCAN puts grey tin, the reference for Sn, about 0.1 eV per atom too far below white tin, the metal (against the real difference in Mehl et al., arXiv:2010.07168). So a metal's formation energy can be about 0.1 eV too high for each Sn atom, as our fit to measured intermetallics also finds, with a wide scatter. That changes its energy above the hull only where elemental Sn is a competing phase."], "values": {"mean_charges_e": {"Y": 1.57, "V": 0.62, "Sn": -0.68, "Ge": -0.98}, "charges_of_unlike_sites_e": {"Ge1": -1.24, "Ge2": -0.73}, "mean_basin_volumes_Å3": {"Y": 14.6, "V": 12.0, "Sn": 22.6, "Ge": 20.1}}, "structure": {"cell": {"a": 5.34, "c": 8.587}, "sites": [["Y", "1a", 0, 0, 0], ["V", "6i", 0.5, 0, 0.248], ["Sn", "2e", 0, 0, 0.3384], ["Ge", "2c", "1/3", "2/3", 0], ["Ge", "2d", "1/3", "2/3", 0.5]], "relaxed_in": "r²SCAN", "starting_structure": "a calculated one from the Open Quantum Materials Database"}, "ground_state": {"method": "r²SCAN", "program": "our DFT code", "energy_above_hull_meV_per_atom": 69, "magnetic_order": "none"}, "run_times": {"this_property": ["Our DFT code, r²SCAN single point with Bader charges (13 atoms, 486 k-points): 59 s on 4 vCPUs (Intel Xeon)."]}}